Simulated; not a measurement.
{"formula": "CeYS3", "space_group": "Pnma", "property": "refractive index and optical absorption", "method": {"name": "r²SCAN by independent particles, moved to HSE06's gap, without excitons, local fields, phonons or spin–orbit coupling", "program": "dft", "known_error": "We have no test on magnets, and in our tests on 54 other crystals with direct gaps over 1.2 eV, it missed the refractive index measured below the gap by 3% on average."}, "notes": ["Spin–orbit coupling, which is left out, splits a partly filled f shell, and may change the gap and this spectrum markedly.", "The onsets share the error of HSE06's gap. We have no test on such magnets, and in our tests on 44 magnetic insulators of 3d metals HSE06 missed the measured gap by 0.7 eV on average.", "The remaining notes are on the crystal's structure and ground state.", "r²SCAN leaves the 4f electron of trivalent Ce at the Fermi level, which can make an insulator a metal. A partly filled 4f shell has several states in r²SCAN, and a calculation can end in one that is up to 0.1 eV per atom above the lowest.", "Beside the open 4f shell of trivalent Ce, Eu or Yb, the gap in r²SCAN usually opens at the 4f levels, and was 4 to 8 times too narrow in our tests on five oxides.", "r²SCAN can choose the wrong magnetic order, or give one to a crystal that really has none."], "caution": "Some of these results are doubtful; see the notes after them.", "values": {"refractive_index_at_long_wavelengths": 2.56, "electronic_permittivity": 6.55, "refractive_index_at_589_nm": 2.57, "refractive_index_at_589_nm_by_polarisation": {"along a": 2.61, "along b": 2.51, "along c": 2.59}, "birefringence_at_long_wavelengths": 0.138, "birefringence_at_589_nm": 0.132, "abbe_number": null, "onset_of_direct_absorption_at_1_per_μm_eV": 1.59, "onset_above_band_gap_eV": 0.04, "onset_of_direct_absorption_at_10_per_μm_eV": 3.74, "direct_absorption_at_589_nm_per_μm": 5.0, "efficiency_of_an_ideal_solar_cell_0.5_μm_thick_by_direct_absorption_percent": 29.0}, "structure": {"cell": {"a": 7.431, "b": 4.015, "c": 15.41}, "sites": [["Ce", "4c", 0.1431, 0.25, 0.2008], ["Y", "4c", 0.2693, 0.25, 0.9563], ["S", "4c", 0.0123, 0.25, 0.3954], ["S", "4c", 0.1501, 0.25, 0.7839], ["S", "4c", 0.3731, 0.25, 0.5619]], "relaxed_in": "r²SCAN", "starting_structure": "a calculated one from the Alexandria database"}, "ground_state": {"method": "r²SCAN", "program": "dft", "energy_above_hull_meV_per_atom": 5, "magnetic_order": "ferromagnetic", "kind_of_order_is_decided_in_this_method": false}, "notes_on_the_results": {"notes": ["Every transition is moved up by 1.40 eV, which makes the least direct gap 1.57 eV, as in HSE06. The band gap in HSE06 is 1.55 eV, and without phonons nothing is absorbed between the two.", "The transition across r²SCAN's least direct gap, at Γ, is weak: its Kane energy 2|p|²/m is 0.08 eV, as a mean over polarisations (0.00 along a, 0.23 along b and 0.00 along c). That is summed over the 2 transitions within about 0.03 eV of the lowest. The first transition at that point whose mean Kane energy is 1 eV or more lies 2.05 eV higher.", "Some polarisation reaches 1 per μm at 1.57 eV, and at 1.81 eV all of them do, a spread of 0.24 eV. By axis, it is first reached at 1.75 eV along a, 1.57 eV along b and 1.80 eV along c.", "Up to 9 eV, the mean ε₂, smoothed by 0.1 eV, has peaks of 1.5 at 1.9 eV, 0.63 at 3.0 eV and 10 at 7.2 eV.", "Light of 589 nm lies above the direct gap, so the index there is the real part of a complex one, which we haven't tested and which can change fast with the wavelength. The mean index doesn't rise from 656 nm to 486, where it is 2.70 and 2.56, so it has no Abbe number.", "Sunlight (AM1.5G) offers 27.3 mA/cm² above the band gap of 1.55 eV, of which a film 500 nm thick on a mirror, with no reflection at its front, absorbs 25.3. With only the radiative loss of a perfect absorber with that gap, a film's efficiency would be 29.0%. That is as uncertain as the absorption near the edge.", "The shift exceeds the gap that it corrects, so the strength of the absorption near the edge is uncertain. Where that absorption is strong, the index is uncertain too, even at long wavelengths. In a magnet one shift for all transitions is crude, and those within an ion's own shell, which colour many such crystals, are missing. Its magnetic order, with its orbitals, has less symmetry than the given structure, and so adds to any difference between polarisations. Domains, or warmth, would average that part out. r²SCAN misplaces the f levels of Ce, so the transitions from or to them are unreliable.", "The order of its spins splits polarisations that the given structure makes alike, so the spread of the onsets is unsure, and the birefringence may owe something to that order.", "The remaining notes are on the crystal's structure and ground state.", "The magnetic order is undecided, since the lowest states are too close to rank with confidence.", "A distortion to a lower symmetry shifts atoms by up to 0.02 Å, which is averaged out in the structure that is given."]}, "run_times": {"this_property": ["HSE06 single point with band energies (20 atoms, 20 k-points, bands at 6 k-points, spin-polarised): 43 min on 16 vCPUs (Intel Xeon).", "r²SCAN single point with independent-particle optics, with its SCF unconverged (20 atoms, 100 k-points, 154 empty bands, spin-polarised): 7.0 min on 16 vCPUs (Intel Xeon).", "r²SCAN single point with independent-particle optics (20 atoms, 100 k-points, 154 empty bands, k·p interpolation between the k-points, spin-polarised): 18 min on 32 vCPUs (Intel Xeon).", "r²SCAN single point with independent-particle optics (20 atoms, 100 k-points, 1 k-point for the optics, 93 empty bands, spin-polarised): 9.2 min on 16 vCPUs (Intel Xeon).", "Together these used 26 vCPU-hours."]}}